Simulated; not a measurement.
{"material": "Pmmn RuB₂(100) on Fm-3m Cu(111)", "family": "joints between two conductors", "design": {"substrate": "Cu", "film": "RuB2", "fit": 1}, "method": "One abrupt interface between two stoichiometric slabs in vacuum, at 0 K, with the film strained to the substrate. Indices are on the axes of each space group's standard setting. Each crystal was relaxed beforehand in r²SCAN+rVV10 in VASP. The learned potential PET-MAD ranked its faces and endings, and with D3 chose the arrangement, and but for magnetic metals and some other magnets set the film's thinning and inner displacements and each slab's far face, which DFT holds as they are. r²SCAN+rVV10 in our DFT code (PAW, 480 eV, dipole correction) relaxed up to 6 Å on each side of the interface, and the same atoms of each slab alone, for up to three pairs of endings. The values are those of the pair with the highest work of separation less the cost of its two cuts, which is the potential's less what the bare slabs gain in DFT.", "check_against_measurements": {"summary": "The works were compared with published values for 30 pairs. The 6 pairs of solid elements, whose values rest on estimated surface energies, were 0.27 J/m² off (root mean square), but the 24 of a metal on a carbide, nitride or boride, mostly measured as liquid drops and then raised by 28% (the median by which the solid metals' calculated surface energies exceed their liquids' measured surface tensions), were 1.3 J/m² too high on average, and their differences hardly beat predicting none (1.15 against 1.26 J/m²). The work functions of 41 faces, nearly all of elements, were 0.31 eV off, and 0.11 eV too low on average. Works between other compounds, and the distance, are unchecked. About a fifth of the library was added after this comparison: most of its magnets, ordered alloys and semimetals, every crystal of over 24 atoms, and those with Pr, Nd or a noble gas.", "properties": {"work of separation": {"bar": "missed, with an error in a change of 1.18 J/m², against a bar of 0.45 and 1.44 for predicting no change", "least_change_taken_as_resolved": "1.45 J/m²"}, "contact potential": {"bar": "missed, with an error in a change of 0.41 eV, against a bar of 0.30 and 0.82 for predicting no change", "least_change_taken_as_resolved": "0.45 eV"}}}, "warnings": ["Nothing tests whether the two crystals would react, or whether this interface could be grown. Other faces, endings or oxygen contents can give very different values."], "substrate": {"formula": "Cu", "space_group": "Fm-3m", "lattice_lengths_A": [3.569, 3.569, 3.569], "face": "(111)", "cells_in_the_ending": 1, "outer_planes_before_relaxing": "Cu, Cu at 2.1 Å", "bare_work_function_eV": 4.94}, "film": {"formula": "RuB2", "space_group": "Pmmn", "lattice_lengths_A": [2.861, 4.645, 4.038], "face": "(100)", "cells_in_the_ending": 1, "outer_planes_before_relaxing": "RuB₂, RuB₂ at 1.4 Å, RuB₂ at 2.9 Å", "note": "The lattice lengths are the unstrained crystal's, and the bare levels the strained film's.", "bare_work_function_eV": 5.18}, "fit": "4 cells of RuB₂(100) on 13 of Cu(111), with [012] along [3-41], in 71.7 Å² and 174 atoms; the film is strained by −2.0% and −2.4% in the plane and +1.9% along its normal", "values": {"work_of_separation_J_per_m2": 3.43, "shortest_distance_across_A": 2.06, "contact_potential_eV": 0.25}, "standard_errors": {}, "definitions": {"work_of_separation_J_per_m2": "The energy to part the interface into two relaxed slabs, with the film still strained.", "shortest_distance_across_A": "The shortest distance between an atom of the substrate and one of the film.", "contact_potential_eV": "The film's work function less the substrate's, on the bare faces that join."}, "search": ["the learned potential PET-MAD, with D3's dispersion, relaxed 32 placings, and has a work of separation of 3.79 J/m² for this one", "RuB₂ ends, before relaxing and in one cell of its face, in RuB₂, RuB₂ at 1.4 Å, RuB₂ at 2.9 Å"], "other_endings": [], "bonding": "shortest distance across 2.06 Å (B–Cu, the film's atom first); contacts within 1.17 times their covalent radii and 0.7 Å of both atoms' shortest: B–Cu 20.9 per nm² at 2.06–2.41 Å, Ru–Cu 13.9 per nm² at 2.44–2.78 Å", "structure": {"cell_A": [[-2.524, 8.743, 0.0], [-6.31, -6.557, 0.0], [0.0, 0.0, 35.84]], "symbols": "Cu Cu Cu Cu Cu Cu Cu Cu Cu Cu Cu Cu Cu Cu Cu Cu Cu Cu Cu Cu Cu Cu Cu Cu Cu Cu Cu Cu Cu Cu Cu Cu Cu Cu Cu Cu Cu Cu Cu Cu Cu Cu Cu Cu Cu Cu Cu Cu Cu Cu Cu Cu Cu Cu Cu Cu Cu Cu Cu Cu Cu Cu Cu Cu Cu Cu Cu Cu Cu Cu Cu Cu Cu Cu Cu Cu Cu Cu Ru B B Ru B B Ru B B Ru B B Ru B B Ru B B Ru B B Ru B B Ru B B Ru B B Ru B B Ru B B Ru B B Ru B B Ru B B Ru B B Ru B B Ru B B Ru B B Ru B B Ru B B Ru B B Ru B B Ru B B Ru B B Ru B B Ru B B Ru B B Ru B B Ru B B Ru B B Ru B B", "substrate_atoms": 78, "positions_from_the_learned_potential_A": [[-3.79, -3.65, 6.82], [-5.05, -2.92, 8.85], [-5.04, -4.37, 10.88], [-3.78, -3.65, 12.91], [-5.02, -2.93, 14.97], [-5.05, -4.33, 17.2], [-5.05, -1.46, 6.82], [-6.31, -0.73, 8.85], [-6.3, -2.18, 10.88], [-5.02, -1.46, 12.9], [-6.27, -0.74, 14.88], [-6.23, -2.18, 16.99], [-6.31, 0.72, 6.82], [-7.57, 1.45, 8.85], [-7.57, 0.0, 10.88], [-6.31, 0.74, 12.91], [-7.58, 1.48, 14.93], [-7.54, -0.05, 16.77], [-2.52, -1.46, 6.82], [-3.79, -0.73, 8.85], [-3.78, -2.18, 10.88], [-2.51, -1.43, 12.91], [-3.79, -0.65, 14.94], [-3.57, -2.1, 16.81], [-3.79, 0.72, 6.82], [-5.05, 1.45, 8.85], [-5.04, 0.0, 10.88], [-3.79, 0.75, 12.91], [-5.09, 1.48, 15.01], [-5.06, 0.04, 17.05], [-5.05, 2.91, 6.82], [-6.31, 3.64, 8.85], [-6.3, 2.19, 10.88], [-5.05, 2.92, 12.94], [-6.32, 3.63, 15.03], [-6.24, 2.36, 17.45], [-1.26, 0.72, 6.82], [-2.52, 1.45, 8.85], [-2.52, 0.0, 10.88], [-1.26, 0.72, 12.94], [-2.52, 1.46, 14.95], [-2.55, 0.08, 17.15], [-2.52, 2.91, 6.82], [-3.79, 3.64, 8.85], [-3.78, 2.19, 10.88], [-2.51, 2.91, 12.92], [-3.77, 3.65, 14.94], [-3.81, 2.2, 16.96], [-3.79, 5.1, 6.82], [-5.05, 5.82, 8.85], [-5.04, 4.37, 10.88], [-3.77, 5.09, 12.88], [-5.01, 5.83, 14.86], [-5.01, 4.48, 16.9], [-7.57, 2.91, 6.82], [-6.31, -5.11, 8.85], [-8.83, 2.19, 10.88], [-7.57, 2.93, 12.92], [-6.29, -5.09, 14.98], [-8.77, 2.18, 16.99], [-6.31, -3.65, 6.82], [-1.26, 3.64, 8.85], [-1.26, 2.19, 10.88], [-6.3, -3.64, 12.92], [-1.24, 3.68, 14.95], [-1.22, 2.26, 16.93], [-7.57, -1.46, 6.82], [-2.52, 5.82, 8.85], [-2.52, 4.37, 10.88], [-7.57, -1.45, 12.9], [-2.56, 5.82, 14.94], [-2.43, 4.36, 17.08], [-2.52, 7.28, 6.82], [-1.26, -0.73, 8.85], [-3.78, 6.56, 10.88], [-2.53, 7.3, 12.93], [-1.29, -0.75, 15.07], [-3.64, 6.54, 17.33], [-6.67, -3.22, 28.93], [-5.49, 0.77, 29.02], [-7.46, -1.28, 29.02], [-7.07, 0.32, 27.7], [-5.07, -0.36, 27.67], [-6.31, -1.65, 27.67], [-6.66, -3.23, 26.15], [-5.52, 0.72, 26.2], [-7.41, -1.24, 26.2], [-7.09, 0.34, 24.73], [-5.07, -0.34, 24.74], [-6.34, -1.65, 24.74], [-6.68, -3.22, 23.28], [-5.53, 0.74, 23.3], [-7.43, -1.23, 23.29], [-7.11, 0.36, 21.91], [-5.09, -0.32, 21.84], [-6.37, -1.62, 21.83], [-6.72, -3.18, 20.35], [-5.55, 0.78, 20.43], [-7.48, -1.2, 20.38], [-7.14, 0.45, 19.13], [-5.17, -0.32, 19.07], [-6.44, -1.56, 18.95], [-6.35, 2.79, 28.93], [-2.65, -1.96, 29.02], [-4.62, -4.01, 29.02], [-4.23, -2.41, 27.7], [-4.76, 5.65, 27.67], [-6.0, 4.36, 27.67], [-6.34, 2.78, 26.15], [-2.68, -2.01, 26.2], [-4.57, -3.98, 26.2], [-4.25, -2.39, 24.73], [-4.76, 5.67, 24.74], [-6.02, 4.36, 24.74], [-6.36, 2.8, 23.28], [-2.69, -2.0, 23.27], [-4.58, -3.96, 23.28], [-4.26, -2.37, 21.86], [-4.77, 5.7, 21.78], [-6.03, 4.39, 21.82], [-6.36, 2.83, 20.35], [-2.74, -1.99, 20.3], [-4.61, -3.94, 20.37], [-4.42, -2.34, 19.07], [-4.92, 5.69, 18.79], [-6.15, 4.36, 18.8], [-3.2, 6.06, 28.93], [-5.8, -5.24, 29.02], [-1.47, -0.73, 29.02], [-1.08, 0.87, 27.7], [-7.91, 2.37, 27.67], [-2.84, 7.64, 27.67], [-3.19, 6.06, 26.15], [-5.83, -5.29, 26.2], [-1.42, -0.7, 26.2], [-1.09, 0.88, 24.73], [-7.91, 2.4, 24.74], [-2.87, 7.64, 24.74], [-3.21, 6.07, 23.26], [-5.85, -5.27, 23.29], [-1.43, -0.69, 23.28], [-1.11, 0.9, 21.88], [-7.93, 2.41, 21.83], [-2.89, 7.65, 21.8], [-3.26, 6.12, 20.2], [-5.85, -5.24, 20.4], [-1.46, -0.67, 20.34], [-1.14, 1.0, 19.12], [-7.91, 2.54, 18.87], [-2.88, 7.79, 18.9], [-3.52, 0.05, 28.93], [-2.33, 4.05, 29.02], [-4.31, 2.0, 29.02], [-3.92, 3.6, 27.7], [-1.92, 2.92, 27.67], [-3.16, 1.63, 27.67], [-3.5, 0.05, 26.15], [-2.36, 4.0, 26.2], [-4.26, 2.03, 26.2], [-3.93, 3.62, 24.73], [-1.92, 2.94, 24.74], [-3.18, 1.63, 24.74], [-3.51, 0.06, 23.29], [-2.38, 4.01, 23.29], [-4.27, 2.05, 23.28], [-3.95, 3.64, 21.87], [-1.95, 2.96, 21.82], [-3.19, 1.65, 21.83], [-3.54, 0.08, 20.32], [-2.41, 4.05, 20.35], [-4.28, 2.06, 20.37], [-4.01, 3.66, 19.09], [-1.97, 3.04, 18.81], [-3.19, 1.68, 18.89]], "relaxed_positions_A": [[-3.79, -3.65, 6.82], [-5.05, -2.92, 8.85], [-5.04, -4.37, 10.88], [-3.79, -3.64, 12.94], [-5.04, -2.89, 14.98], [-5.05, -4.27, 17.22], [-5.05, -1.46, 6.82], [-6.31, -0.73, 8.85], [-6.3, -2.18, 10.88], [-5.04, -1.45, 12.92], [-6.29, -0.7, 14.91], [-6.26, -2.12, 17.03], [-6.31, 0.72, 6.82], [-7.57, 1.45, 8.85], [-7.57, 0.0, 10.88], [-6.32, 0.75, 12.92], [-7.58, 1.53, 14.95], [-7.57, 0.02, 16.8], [-2.52, -1.46, 6.82], [-3.79, -0.73, 8.85], [-3.78, -2.18, 10.88], [-2.52, -1.42, 12.93], [-3.79, -0.62, 14.95], [-3.65, -2.06, 16.83], [-3.79, 0.72, 6.82], [-5.05, 1.45, 8.85], [-5.04, 0.0, 10.88], [-3.8, 0.77, 12.91], [-5.09, 1.51, 14.99], [-5.09, 0.1, 17.05], [-5.05, 2.91, 6.82], [-6.31, 3.64, 8.85], [-6.3, 2.19, 10.88], [-5.06, 2.94, 12.95], [-6.33, 3.66, 15.07], [-6.26, 2.4, 17.57], [-1.26, 0.72, 6.82], [-2.52, 1.45, 8.85], [-2.52, 0.0, 10.88], [-1.26, 0.74, 12.96], [-2.53, 1.49, 14.98], [-2.58, 0.09, 17.17], [-2.52, 2.91, 6.82], [-3.79, 3.64, 8.85], [-3.78, 2.19, 10.88], [-2.52, 2.93, 12.94], [-3.78, 3.69, 14.97], [-3.83, 2.23, 16.97], [-3.79, 5.1, 6.82], [-5.05, 5.82, 8.85], [-5.04, 4.37, 10.88], [-3.78, 5.11, 12.9], [-5.02, 5.87, 14.9], [-5.01, 4.51, 16.95], [-7.57, 2.91, 6.82], [-6.31, -5.11, 8.85], [-8.83, 2.19, 10.88], [-7.57, 2.94, 12.93], [-6.3, -5.04, 14.99], [-8.78, 2.23, 17.02], [-6.31, -3.65, 6.82], [-1.26, 3.64, 8.85], [-1.26, 2.19, 10.88], [-6.32, -3.62, 12.93], [-1.25, 3.71, 14.98], [-1.23, 2.29, 16.97], [-7.57, -1.46, 6.82], [-2.52, 5.82, 8.85], [-2.52, 4.37, 10.88], [-7.58, -1.44, 12.92], [-2.57, 5.85, 14.96], [-2.46, 4.4, 17.11], [-2.52, 7.28, 6.82], [-1.26, -0.73, 8.85], [-3.78, 6.56, 10.88], [-2.54, 7.31, 12.94], [-1.29, -0.71, 15.08], [-3.71, 6.6, 17.31], [-6.68, -3.22, 29.0], [-5.5, 0.78, 29.09], [-7.48, -1.28, 29.09], [-7.09, 0.32, 27.78], [-5.08, -0.36, 27.74], [-6.32, -1.65, 27.74], [-6.67, -3.23, 26.22], [-5.53, 0.72, 26.27], [-7.42, -1.24, 26.27], [-7.1, 0.34, 24.8], [-5.09, -0.34, 24.81], [-6.35, -1.65, 24.81], [-6.67, -3.23, 23.35], [-5.54, 0.72, 23.36], [-7.43, -1.24, 23.36], [-7.12, 0.34, 21.96], [-5.09, -0.33, 21.89], [-6.36, -1.65, 21.89], [-6.69, -3.22, 20.42], [-5.54, 0.75, 20.46], [-7.47, -1.23, 20.44], [-7.13, 0.4, 19.18], [-5.14, -0.33, 19.06], [-6.41, -1.6, 19.03], [-6.37, 2.79, 29.0], [-2.66, -1.96, 29.09], [-4.64, -4.01, 29.09], [-4.25, -2.41, 27.78], [-4.77, 5.65, 27.74], [-6.01, 4.36, 27.74], [-6.36, 2.78, 26.22], [-2.69, -2.01, 26.27], [-4.59, -3.98, 26.27], [-4.26, -2.39, 24.8], [-4.77, 5.68, 24.81], [-6.03, 4.36, 24.81], [-6.36, 2.78, 23.35], [-2.7, -2.02, 23.34], [-4.58, -3.97, 23.35], [-4.27, -2.39, 21.93], [-4.77, 5.69, 21.85], [-6.04, 4.37, 21.88], [-6.36, 2.79, 20.42], [-2.73, -2.01, 20.37], [-4.6, -3.97, 20.42], [-4.39, -2.36, 19.13], [-4.88, 5.68, 18.87], [-6.13, 4.34, 18.87], [-3.21, 6.07, 29.0], [-5.82, -5.24, 29.09], [-1.48, -0.73, 29.09], [-1.09, 0.87, 27.78], [-7.92, 2.37, 27.74], [-2.85, 7.64, 27.74], [-3.2, 6.06, 26.22], [-5.85, -5.29, 26.27], [-1.43, -0.7, 26.27], [-1.11, 0.89, 24.8], [-7.93, 2.4, 24.81], [-2.88, 7.64, 24.81], [-3.21, 6.06, 23.33], [-5.86, -5.29, 23.35], [-1.43, -0.69, 23.35], [-1.12, 0.89, 21.94], [-7.93, 2.4, 21.89], [-2.89, 7.63, 21.86], [-3.24, 6.08, 20.33], [-5.86, -5.27, 20.44], [-1.45, -0.68, 20.4], [-1.16, 0.97, 19.17], [-7.94, 2.48, 18.95], [-2.9, 7.73, 18.93], [-3.53, 0.05, 29.0], [-2.35, 4.05, 29.09], [-4.32, 2.0, 29.09], [-3.93, 3.6, 27.78], [-1.93, 2.92, 27.74], [-3.17, 1.63, 27.74], [-3.52, 0.05, 26.22], [-2.38, 4.0, 26.27], [-4.27, 2.03, 26.27], [-3.95, 3.62, 24.8], [-1.93, 2.94, 24.81], [-3.19, 1.63, 24.81], [-3.52, 0.05, 23.35], [-2.39, 4.0, 23.35], [-4.27, 2.04, 23.35], [-3.96, 3.62, 21.93], [-1.94, 2.95, 21.88], [-3.2, 1.63, 21.88], [-3.53, 0.05, 20.4], [-2.4, 4.01, 20.4], [-4.27, 2.04, 20.41], [-3.99, 3.65, 19.12], [-1.97, 3.0, 18.89], [-3.21, 1.64, 18.91]], "largest_force_eV_per_A": 0.061}, "run_times": ["structure search with the learned potential PET-MAD and D3 (174 atoms): 289 s on 16 vCPUs (AMD EPYC).", "r²SCAN+rVV10 relaxation of a slab in our DFT code, 3 runs (78 to 174 atoms): 62 to 266 s each on 16 vCPUs (AMD EPYC, Intel Xeon).", "r²SCAN+rVV10 single point of a slab in our DFT code, 3 runs (78 to 174 atoms): 69 to 567 s each on 16 vCPUs (AMD EPYC, Intel Xeon)."]}